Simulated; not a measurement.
{"formula": "C14H24Ag2F4O4S4", "space_group": "P-1", "property": "Bader charges", "method": {"name": "r²SCAN+rVV10, with Bader's analysis of the density", "program": "our DFT code", "known_error": "In our tests on over 100 crystals, our DFT code's and VASP's mean charges of an element differed by 0.01 e in the median, and by about 0.3 e at most, in perchlorates, where our DFT code's match a calculation with all the electrons."}, "notes": ["Sites are numbered by element in the order of the structure's list, and are given only where an element's atoms differ by 0.05 e or more.", "A Bader charge is not an oxidation state: in a salt it's usually smaller, and in an alloy it also counts how the atoms share the space.", "Our own script averages the atoms' charges, and gives any maximum of the density on a bond between two like atoms of a non-metal or metalloid to those atoms.", "The remaining notes are on the crystal's structure and ground state.", "r²SCAN+rVV10 puts Cu's and Ag's filled d levels too high, so such a compound's gap is typically 0.6 to 1.1 eV too narrow, and can close."], "structure": {"cell": {"a": 7.442, "b": 8.129, "c": 9.93, "alpha": 112.13, "beta": 107.23, "gamma": 94.25}, "sites": [["Ag", "2i", 0.0719, 0.1918, 0.0263], ["H", "2i", 0.0418, 0.5222, 0.3462], ["H", "2i", 0.0369, 0.3195, 0.3782], ["H", "2i", 0.1404, 0.6375, 0.1857], ["H", "2i", 0.2103, 0.5216, 0.5174], ["H", "2i", 0.2736, 0.5335, 0.0685], ["H", "2i", 0.3187, 0.7692, 0.8075], ["H", "2i", 0.2863, 0.5892, 0.8662], ["H", "2i", 0.3717, 0.9284, 0.3123], ["H", "2i", 0.4308, 0.6792, 0.424], ["H", "2i", 0.4554, 0.4374, 0.7046], ["H", "2i", 0.5146, 0.7454, 0.9488], ["H", "2i", 0.464, 0.1729, 0.7728], ["C", "2i", 0.1048, 0.0271, 0.5566], ["C", "2i", 0.1215, 0.1232, 0.7292], ["C", "2i", 0.1281, 0.4415, 0.3943], ["C", "2i", 0.2862, 0.6346, 0.1831], ["C", "2i", 0.3583, 0.7286, 0.9034], ["C", "2i", 0.3837, 0.8213, 0.2101], ["C", "2i", 0.4045, 0.5787, 0.3062], ["O", "2i", 0.0977, 0.0163, 0.7896], ["O", "2i", 0.1507, 0.2914, 0.7874], ["S", "2i", 0.2878, 0.8875, 0.0527], ["S", "2i", 0.2933, 0.3646, 0.2941], ["F", "2i", 0.1772, 0.8729, 0.5305], ["F", "2i", 0.2082, 0.1357, 0.5179]], "relaxed_in": "r²SCAN+rVV10", "starting_structure": "a measured one from the Crystallography Open Database"}, "values": {"mean_charges_e": {"Ag": 0.5, "H": 0.07, "C": 0.36, "O": -1.25, "S": 0.02, "F": -0.68}, "charges_of_unlike_sites_e": {"H1": 0.08, "H2": 0.1, "H3": 0.05, "H4": 0.05, "H5": 0.04, "H6": 0.08, "H7": 0.1, "H8": 0.06, "H9": 0.06, "H10": 0.06, "H11": 0.06, "H12": 0.05, "C1": 1.18, "C2": 1.81, "C3": -0.14, "C4": 0.02, "C5": -0.16, "C6": -0.09, "C7": -0.09}, "mean_basin_volumes_Å3": {"Ag": 21.1, "H": 6.2, "C": 7.9, "O": 16.7, "S": 21.9, "F": 14.8}}, "ground_state": {"method": "r²SCAN+rVV10", "program": "our DFT code", "energy_above_hull_meV_per_atom": 183, "magnetic_order": "none"}, "notes_on_the_results": {"notes": ["The remaining notes are on the crystal's structure and ground state.", "Its volume ends 6% smaller than in the measured structure from which it began. The calculation leaves out thermal and zero-point expansion."]}, "run_times": {"this_property": ["Our DFT code, r²SCAN+rVV10 single point with Bader charges (52 atoms, 96 k-points): 37 s on 16 vCPUs (AMD EPYC)."]}}